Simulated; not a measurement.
{"formula": "CsNaPuO3", "space_group": "P2_1/m", "property": "band gap", "method": {"name": "HSE06, without phonons or spin–orbit coupling", "program": "dft", "known_error": "We have no test on such magnets, and in our tests on four magnetic dioxides of actinides HSE06 missed the measured gap by 0.3 eV on average."}, "notes": ["The least direct gap is taken within one spin.", "HSE06's band edges were sought on its k-mesh, at points where the ground state's bands lie at or near their edges, and where its own levels pointed to a narrower gap. So a place that symmetry doesn't fix is usually taken from those bands, and is only rough.", "Spin–orbit coupling, which is left out, splits a partly filled f shell, and may change this gap markedly.", "Coordinates of k are in the reciprocal axes of the conventional cell.", "The remaining notes are on the crystal's structure and ground state.", "A partly filled 5f shell has several states in r²SCAN, and a calculation can end in one that is up to 0.1 eV per atom above the lowest, with another gap and another ranking of the magnetic orders.", "r²SCAN puts the filled 5f levels of plutonium too high and the empty ones too low, so the real gap may be much wider than r²SCAN's, as it was by 1.5 to 2 eV in our tests of three dioxides.", "r²SCAN can choose the wrong magnetic order, or give one to a crystal that really has none."], "caution": "The crystal's structure or ground state is in some doubt; see the notes after the results.", "structure": {"cell": {"a": 7.282, "b": 3.643, "c": 9.656, "beta": 109.66}, "sites": [["Cs", "2e", 0.1342, 0.25, 0.1894], ["Na", "2e", 0.8399, 0.25, 0.4508], ["Pu", "2e", 0.3757, 0.25, 0.8355], ["O", "2e", 0.091, 0.25, 0.6753], ["O", "2e", 0.5493, 0.25, 0.2692], ["O", "2e", 0.6714, 0.25, 0.0215]], "relaxed_in": "r²SCAN", "starting_structure": "a calculated one from the Alexandria database"}, "values": {"band_gap_eV": 2.73, "gap_type": "indirect", "valence_top_at": "zone-boundary point k = (0, 0, 0.5)", "conduction_bottom_at": "near k = (0.5, 0.46, 0)", "least_direct_gap_eV": 2.86, "least_direct_gap_at": "zone-boundary point k = (0, 0, 0.5)", "band_gap_with_spin_orbit_eV": null}, "ground_state": {"method": "r²SCAN", "program": "dft", "energy_above_hull_meV_per_atom": 58, "band_gap_eV": 0.94, "band_gap_with_spin_orbit_eV": 0.82, "magnetic_order": "ferromagnetic", "kind_of_order_is_decided_in_this_method": false}, "notes_on_the_results": {"notes": ["Both edges belong to the majority spin.", "HSE06 with spin–orbit coupling isn't set up here for magnets. The change that the coupling makes in r²SCAN would leave a gap of 2.61 eV, but what it does to this partly filled shell there needn't hold in HSE06.", "The remaining notes are on the crystal's structure and ground state.", "The ground state's moments on plutonium are the spins alone, without the orbital moments that spin–orbit coupling brings. The real moments on plutonium, and their order, may be quite different, or they may vanish.", "The magnetic order is undecided, since the lowest states are too close to rank with confidence."]}, "run_times": {"this_property": ["HSE06 single point with band energies, 2 runs (12 atoms, 36 k-points, bands at 8 k-points, spin-polarised): 4.8 to 5.8 min each on 16 vCPUs (Intel Xeon).", "PBEsol+U single point, 2 runs (12 atoms, 12 k-points, spin-polarised): 5 to 6 s each on 4 vCPUs (AMD EPYC).", "PBEsol+U search for the lowest filling of the orbitals (12 atoms, 12 k-points, spin-polarised, light settings): 20 s on 4 vCPUs (AMD EPYC).", "Together these used 2.9 vCPU-hours."]}}